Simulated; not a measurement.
{"formula": "CdMo6S8", "space_group": "R-3", "property": "relaxed structure and formation energy", "method": {"name": "r²SCAN", "program": "dft", "known_error": "On compounds other than oxides and halides in our tests, it missed measured formation enthalpies by 0.06 eV per atom and volumes by 1.6% on average. Its competing phases and elements may have used any of our builds. Put on one zero, their energies agreed within 0.13 meV per atom in nine of ten, but about one magnetic run in fifty ended in another state."}, "notes": ["A learned potential took the relaxation's first steps, and DFT finished it. No distortion of lower symmetry was looked for, except any that an order of spins or orbitals brings, so the crystal may be unstable against one.", "The hull is built from a list of measured and predicted phases of these elements, in the same method. Most of those were relaxed by a learned potential and then loosely by DFT, which in a few left the potential's cell as it was.", "In our tests the cohesive energies of 22 transition metals missed by 0.4 eV per atom on average, and a compound carries its elements' errors in proportion.", "The states at the Fermi level are averaged over about 0.1 eV.", "A label such as S1 counts that element's sites, in the structure's order.", "The formation energy is relative to hcp Cd, bcc Mo and orthorhombic S₈.", "Our list of phases has no other structure of this formula, so none was compared."], "structure": {"cell": {"a": 9.42, "c": 10.834}, "sites": [["Cd", "3a", 0, 0, 0], ["Mo", "18f", 0.0145, 0.1718, 0.3962], ["S", "6c", 0, 0, 0.2259], ["S", "18f", 0.0169, 0.3833, 0.2535]], "relaxed_in": "r²SCAN", "before_relaxation": {"source": "a calculated one from the Materials Project", "space_group": "R-3", "cell": {"a": 9.488, "c": 10.87}, "sites": [["Cd", "3a", 0, 0, 0], ["Mo", "18f", 0.0151, 0.1743, 0.3943], ["S", "6c", 0, 0, 0.2262], ["S", "18f", 0.0196, 0.3857, 0.2537]]}}, "values": {"formation_energy_eV_per_atom": -0.794, "energy_above_hull_meV_per_atom": 4, "cohesive_energy_eV_per_atom": 4.69, "band_gap_eV": 0.0, "states_at_fermi_level_per_eV_per_atom": 0.61, "unenhanced_sommerfeld_coefficient_mJ_per_K2_per_mol_of_atoms": 1.43, "density_g_per_cm3": 5.65, "volume_Å3_per_atom": 18.5, "magnetic_order": "none", "dimensions_of_bonding": 3, "is_polar": false, "nearest_neighbours_Å": {"Mo–S": 2.41, "Cd–S": 2.45}, "neighbours": {"Cd": "8 S (2 at 2.45 and 6 at 3.21 Å, the nearest two 180° apart)", "Mo": "5 S at 2.41 to 2.51 Å and 5 Mo (2 at 2.69, 2 at 2.73 and 1 at 3.26 Å)", "S1": "3 Mo at 2.41 Å and 1 Cd at 2.45 Å", "S2": "4 Mo at 2.43 to 2.51 Å and 1 Cd at 3.21 Å"}, "lowest_mixture_of_other_formulas": [{"formula": "CdMo3S4", "space_group": "P1", "share_of_atoms": 0.533, "formation_energy_eV_per_atom": -0.762, "structure_is_from": "our own calculations"}, {"formula": "MoS2", "space_group": "P6_3/mmc", "share_of_atoms": 0.4, "formation_energy_eV_per_atom": -0.977, "structure_is_from": "the Materials Project"}, {"formula": "Mo", "share_of_atoms": 0.067}], "energy_above_that_mixture_meV_per_atom": 4}, "measured": ["Measured: band gap 0 eV (Chevrel, a metal, no gap)."], "notes_on_the_results": {"notes": ["Through its 8 S, Cd shares edges with 6 Mo, and corners with 18 Mo. Through its 5 S, Mo shares edges with 1 Cd and 5 Mo, and corners with 3 Cd and 4 Mo (Mo–S–Mo 128 to 134°).", "The relaxed crystal is itself among the listed phases, one from the Materials Project, and the Materials Project or the COD lists a sample in its space group.", "No lower state came from starting with parallel or opposed spins. The first, coarse run had moments, which died in the relaxation.", "Its Fermi level lies about 0.4 eV below a gap of about 0.7 eV, with 2 holes between them for every 15 atoms."]}, "run_times": {"relaxation_and_ground_state": ["r²SCAN single point, 2 runs (15 atoms): 15 s (128 k-points, light settings) and 20 s (54 k-points, spin-polarised) on 4 vCPUs (AMD EPYC).", "r²SCAN single point, 9 runs: from 7 s to 30 s (both of those: 15 atoms, 128 k-points, spin-polarised, light settings) on 16 vCPUs (AMD EPYC), summing to 2.1 min.", "r²SCAN relaxation, 2 runs (15 atoms, 128 k-points, spin-polarised, 7 steps): 21 to 34 s each on 16 vCPUs (AMD EPYC).", "r²SCAN single point with band energies (15 atoms, 196 k-points, bands at 148 k-points): 23 s on 16 vCPUs (AMD EPYC).", "Together these used 57 vCPU-minutes."]}}